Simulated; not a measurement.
{"formula": "Sr3ReO6", "space_group": "P2_1/c", "property": "plasma frequency and Fermi velocity", "method": {"name": "r²SCAN", "program": "The DFT code and BoltzTraP2 26.3.1", "known_error": "In our tests on 28 metals, its plasma frequencies missed the measured ones by 13% in the median and were mostly too high, most of all in the magnets Fe and FeSn, at 1.7 and 2.6 times the measured."}, "notes": ["BoltzTraP2 interpolated the bands from 534 irreducible k-points. The sums over the Fermi surface are at 300 K, without spin–orbit coupling. The plasma frequency is Drude's, unscreened. All electrons are taken to have one mean free path λ, which isn't calculated. Correlations that make electrons heavier are left out.", "These are the figures of the magnetic order that is given, and can change much with that order.", "The remaining notes are on the crystal's structure and ground state.", "Without a U, r²SCAN can turn an insulating oxide or halide with moments into a metal.", "The magnetic orders were compared without spin–orbit coupling, which is strong on Re, and can change which is lowest.", "r²SCAN can give a metal moments that are too large, or that the real one lacks, and can choose the wrong order."], "caution": "Some of these results are doubtful; see the notes after them.", "structure": {"cell": {"a": 5.796, "b": 6.054, "c": 10.125, "beta": 124.32}, "sites": [["Sr", "2a", 0, 0, 0], ["Sr", "4e", 0.2604, 0.053, 0.7483], ["Re", "2d", 0.5, 0, 0.5], ["O", "4e", 0.1828, 0.0435, 0.2815], ["O", "4e", 0.2721, 0.6685, 0.0407], ["O", "4e", 0.3953, 0.2329, 0.0625]], "relaxed_in": "r²SCAN", "starting_structure": "a calculated one from the Open Quantum Materials Database"}, "values": {"plasma_frequency_eV": 0.27, "rms_fermi_velocity_1e5_m_per_s": 0.83, "resistivity_times_mean_free_path_1e-16_ohm_m2": 623, "lowest_plasma_frequency_eV": 0.22, "highest_plasma_frequency_eV": 0.3, "resistivity_times_mean_free_path_along_best_axis_1e-16_ohm_m2": 535, "resistivity_times_mean_free_path_along_worst_axis_1e-16_ohm_m2": 827, "spin_polarisation_of_current_percent": 100}, "ground_state": {"method": "r²SCAN", "program": "dft", "energy_above_hull_meV_per_atom": 24, "magnetic_order": "ferromagnetic", "kind_of_order_is_decided_in_this_method": false}, "notes_on_the_results": {"notes": ["The plasma frequency is 0.22 eV at 16° from the normal to the ab plane and 0.30 across that direction, with a root mean square of 0.27.", "The resistivity times λ is 535 × 10⁻¹⁶ Ω m² along b, 576 at 9° from the normal to the bc plane and 827 at 9° from c, with a harmonic mean of 623.", "The mean plasma frequency is 0.27 eV for the majority spin and 0.00 eV for the minority spin, which add in squares. In these sums the two spins have 0.06 and 0.00 states per eV and atom. With one relaxation time, the current's spin polarisation is 100%, in favour of the majority spin.", "In this method it has few carriers, whose number rests on a slight overlap of the bands, so these figures are only rough.", "The remaining notes are on the crystal's structure and ground state.", "The magnetic order is undecided, since the lowest states are too close to rank with confidence.", "The gap depends on the order: in r²SCAN and on the same k-points, another state, with opposed spins and no net moment, has a gap of 0.21 eV.", "Spin–orbit coupling takes the ground state's density of states at the Fermi level from 0.09 to 0.16 per eV per atom."]}, "run_times": {"this_property": ["r²SCAN single point with band energies, 5 runs (20 atoms, 288 k-points, spin-polarised): from 26 s (bands at 200 k-points) to 2.2 min (bands at 320 k-points) on 16 vCPUs, summing to 7.1 min.", "BoltzTraP2, band interpolation and Boltzmann transport, 3 runs (20 atoms, 8 bands): from 3 s (78 irreducible k-points) to 3 s (534 irreducible k-points) on 4 vCPUs (Intel Xeon), summing to 9 s.", "Together these used 1.9 vCPU-hours."]}}